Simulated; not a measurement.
{"series": "Core levels of the products of the adsorption of the hydrides of group 15 on bare Ru(0001)", "what_changes": "the element", "about": "These values are gathered from the members' own records, and the series may have further members that aren't given here. A pair of members is compared in the methods that have both. The methods disagree on it if two put it in opposite orders, each by more than any stated margin, and it's otherwise too close to tell if one is within that margin. Signs are counted likewise. A percentage is null where the mean size is within the margin. Agreement between methods doesn't show that they're right.", "quantities": [{"quantity": "shift of the named atom's line from the free molecule's, in eV", "methods_and_checks": ["Plane-wave PAW DFT in VASP 6.6.1, as the difference of total energies with and without a core hole, corrected on a surface for the hole's periodic images. Each functional takes the same structure, which r²SCAN+rVV10 in our DFT code relaxed, mostly from a learned potential's proposal. Each element's binding energies are tied to one measured line, so the functionals' agreement on their size shows little, and it's their changes between members that test them. The runs have a frozen core, and on our test molecules r²SCAN's 2p shifts of Al, Si, P and S were on average 6 to 7% larger than all-electron PySCF's, by up to 0.6 eV, and some metals' were off by as large a share or more. A small shift whose initial- and final-state parts nearly cancel can be off by a larger one. A member with unlike atoms of an element gives the sort that its note names. Unless the quantity names an element, that atom can be of another element from one member to the next, as the one that binds comes first. Outside metals each face has its own zero, its vacuum level, so a change of binding energy between faces includes that of their potentials, and spectra wouldn't show it as it stands. Members can differ in their site and coverage, and their own records have the known errors."], "members": [{"member": "PH3", "note": "2p3/2 of P, bonded to 3 Ru of the surface; counted from free PH3's P bonded to 3 H; its sort is unchecked against measurements", "r²SCAN": -3.81, "RPBE": -3.89, "PBEsol": -3.46}, {"member": "AsH3", "note": "3d5/2 of As, bonded to 3 Ru of the surface; counted from free AsH3's As bonded to 3 H; its sort is unchecked against measurements", "r²SCAN": -3.72, "RPBE": -3.73, "PBEsol": -3.37}], "agreement": {"margin": 0.1, "all methods": {"on_each_member's_sign": {"agree": 2, "disagree": 0}, "on_each_pair's_order": {"agree": 0, "disagree": 0, "too_close_to_tell": 1}}, "RPBE against r²SCAN": {"on_each_member's_sign": {"agree": 2, "disagree": 0}, "on_each_pair's_order": {"agree": 0, "disagree": 0, "too_close_to_tell": 1}, "mean_difference": -0.045, "mean_absolute_difference_as_percent_of_the_mean_size": 1.2, "mean_absolute_difference_in_changes_between_members_as_percent_of_their_mean_size": null}, "PBEsol against r²SCAN": {"on_each_member's_sign": {"agree": 2, "disagree": 0}, "on_each_pair's_order": {"agree": 0, "disagree": 0, "too_close_to_tell": 1}, "mean_difference": 0.35, "mean_absolute_difference_as_percent_of_the_mean_size": 9.3, "mean_absolute_difference_in_changes_between_members_as_percent_of_their_mean_size": null}}}, {"quantity": "shift from the substrate's own line, of a surface atom that the species has changed, in eV", "methods_and_checks": ["Plane-wave PAW DFT in VASP 6.6.1, as the difference of total energies with and without a core hole, corrected on a surface for the hole's periodic images. Each functional takes the same structure, which r²SCAN+rVV10 in our DFT code relaxed, mostly from a learned potential's proposal. Each element's binding energies are tied to one measured line, so the functionals' agreement on their size shows little, and it's their changes between members that test them. The runs have a frozen core, and on our test molecules r²SCAN's 2p shifts of Al, Si, P and S were on average 6 to 7% larger than all-electron PySCF's, by up to 0.6 eV, and some metals' were off by as large a share or more. A small shift whose initial- and final-state parts nearly cancel can be off by a larger one. A member with unlike atoms of an element gives the sort that its note names. Unless the quantity names an element, that atom can be of another element from one member to the next, as the one that binds comes first. Outside metals each face has its own zero, its vacuum level, so a change of binding energy between faces includes that of their potentials, and spectra wouldn't show it as it stands. Members can differ in their site and coverage, and their own records have the known errors."], "members": [{"member": "PH3", "note": "3d5/2 of surface Ru bonded to H and 9 Ru, and to P of the species; its sort is unchecked against measurements", "r²SCAN": -0.24, "RPBE": -0.24, "PBEsol": -0.25}, {"member": "AsH3", "note": "3d5/2 of surface Ru bonded to H and 9 Ru, and to As of the species; its sort is unchecked against measurements", "r²SCAN": -0.28, "RPBE": -0.28, "PBEsol": -0.28}], "agreement": {"margin": 0.1, "all methods": {"on_each_member's_sign": {"agree": 2, "disagree": 0}, "on_each_pair's_order": {"agree": 0, "disagree": 0, "too_close_to_tell": 1}}, "RPBE against r²SCAN": {"on_each_member's_sign": {"agree": 2, "disagree": 0}, "on_each_pair's_order": {"agree": 0, "disagree": 0, "too_close_to_tell": 1}, "mean_difference": 0.0, "mean_absolute_difference_as_percent_of_the_mean_size": 0.0, "mean_absolute_difference_in_changes_between_members_as_percent_of_their_mean_size": null}, "PBEsol against r²SCAN": {"on_each_member's_sign": {"agree": 2, "disagree": 0}, "on_each_pair's_order": {"agree": 0, "disagree": 0, "too_close_to_tell": 1}, "mean_difference": -0.005, "mean_absolute_difference_as_percent_of_the_mean_size": 1.9, "mean_absolute_difference_in_changes_between_members_as_percent_of_their_mean_size": null}}}]}